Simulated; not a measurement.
{"film": "organosilicate glass (SiCOH) with one methyl group to three Si", "gas": "H₂O", "bond": "Si–O", "reaction": "Si–O + H₂O → Si–OH + H–O", "method": "Plane-wave PAW DFT in VASP 6.6.1, at Γ, in fixed periodic cells with one molecule and no spin. The learned potential PET-MAD, with D3(BJ), proposed paths from each bond's roomiest sides, chose the bonds that DFT repeats, and chose the optimiser's steps. r²SCAN+rVV10 converged every minimum and saddle on its own forces at 400 eV, and relaxed down both sides of each saddle. Vibrations, and the energies that an outcome or a doubt quotes, are also at those settings. The other energies are single points at those structures, at 600 eV and with harder PAW datasets for most non-metals, in r²SCAN+rVV10, r²SCAN, rev-vdW-DF2 and PBE0-D3(BJ), of which the last three may prefer other structures. The top and the products were also tried as a triplet and with opposed spins, in r²SCAN+rVV10.", "cells": "The film is modelled by 5 periodic cells, with no surface, which were chosen from 12 for a low energy and a wide gap. Each was built from chosen groups, with no dangling bond, by Wooten, Winer and Weaire's bond switching on our own rough springs, at a chosen 1.72 g/cm³, so its chemistry is assumed, and a deposited film has more defects. The learned potential PET-MAD-S 1.6 then relaxed each, with or without a brief anneal, and kept whichever of 60 or more local disturbances lowered it, and r²SCAN+rVV10 relaxed it to zero stress. This record uses 3 of them, with their atoms relaxed again in VASP.", "atoms_in_a_cell": {"Si": 30, "C": 10, "O": 55, "H": 30}, "check_against_measurements": "These reactions missed our check against the literature, which is thin, and covers only H₂O and H₂ at Si–O, Ge–O, Si–Si and Si–N. With zero-point energies, r²SCAN+rVV10's lowest energies of reaction were 0.5 to 1.6 eV under four measured enthalpies, in silica, a sodium silicate and amorphous silicon, with one sign right. That mean error of 1.1 eV, or 530% of their size, misses both our first mark of 35% and the looser 0.3 eV that replaced it. Looking afterwards, we found each measured value between our lowest and typical ones, so these quickly made cells' most strained bonds are probably weaker than those that such measurements see. Only two of three measured orders were right, as H₂ came out harder to free from silicon than from its nitride. Two barriers met their mark of 25% on average, which says little: H₂'s release from silicon was 36% too high, and SiO₂'s typical barrier for H₂O matched a value that a model only extrapolates from the growth of cracks.", "known_errors": "In 14 such reactions of small molecules, all four functionals put the top too low against CCSD(T), by 0.16 to 0.23 eV on average (12 to 18%). So their agreement doesn't bound the error, and a rate may be 10³ to 10⁴ times too high at 25 °C, though tunnelling would raise the true one. Their energies of reaction were 0.03 to 0.05 eV off (4 to 8%). At 26 bonds in films, none of them a sulphide or selenide, our second DFT code agreed in r²SCAN+rVV10 to about 0.01 eV (1 to 2%). So did a 2×2×2 mesh, but for In₂O₃ and silicon's Si–Si, where it was 0.05 to 0.08 eV higher (3 to 13%). The search can miss the molecule's lowest pose near a bond, which leaves a barrier too low. The rest is by the learned potential. In a cell twice as wide, tops moved by 0.05 eV on average (3%) and products by 0.08 eV (13%), mostly down. The choice of random bonds leaves a typical value unsure by about 0.2 eV (11% of a top, and 27% of an energy of reaction), and a lowest value depends on these cells' few most strained bonds. In eight cases of silicon's compounds with no metal, a search with twice the effort moved no lowest or median top or energy of reaction by over 0.07 eV (7% of their mean size).", "definitions": "The molecule H–Y splits across one of the film's bonds M–X, to give M–Y and X–H. Here M is Si, X is O, and Y is the molecule's O. Energies over the free gas include the strain of making room in a cell of fixed volume, which a surface would spare, and which can outweigh the bonds' own energies in a dense film or for a large molecule. The molecule reacts alone, inside the film. A second molecule, a surface, a charge or a radical can lower the barrier greatly. Other reactions, as where H goes to an atom that isn't bonded to M, weren't searched, and may be easier or end lower. These products too may lie lower once they have moved further apart. The top is the path's highest saddle, and the barrier counts from the lowest minimum found before it, which is usually the intact molecule near the bond or bound to M. Its way through the film to that minimum isn't included, and may be the slower step. The potential also proposed other forms of the molecule and of the products near the path's two ends, and the ways between those and the path weren't followed. The energy of reaction is that of the products' lowest form found. Where the film relaxed lower once the gas was taken away, energies count from that. Rates are for one bond, by harmonic transition-state theory, with no tunnelling or back reaction. Only the molecule, M, X and X's own H vibrate, none more softly than 60 cm⁻¹. A prefactor goes with the barrier as given, and so holds the zero-point term. The rate at 1 bar is the rate once there times the chance that a molecule is there, in equilibrium with an ideal gas, and free energies have each gas at 1 bar. The film needn't last at these temperatures.", "search": "The cells have 330 such bonds. The potential searched 24 at random, and 24 more whose tops or products were their cell's lowest in a quicker look at the rest. At the random ones it found a saddle at 24. Those counts aren't DFT's.", "summary_eV": {"the lowest top over the free gas": {"r²SCAN+rVV10": 0.51, "r²SCAN": 0.69, "rev-vdW-DF2": 0.56, "PBE0-D3(BJ)": 0.59}, "the barrier at the bond with the lowest top": {"r²SCAN+rVV10": 0.93, "r²SCAN": 0.97, "rev-vdW-DF2": 0.94, "PBE0-D3(BJ)": 0.97}, "the lowest energy of reaction": {"r²SCAN+rVV10": -0.76, "r²SCAN": -0.64, "rev-vdW-DF2": -0.74, "PBE0-D3(BJ)": -0.72}, "a typical top over the free gas": {"r²SCAN+rVV10": 1.38, "r²SCAN": 1.57, "rev-vdW-DF2": 1.39, "PBE0-D3(BJ)": 1.5, "note": "It's over 3 bonds. A doubt at one of them: The path's stretches weren't all joined by saddles' own descents, so it may have a further hump."}, "a typical barrier": {"r²SCAN+rVV10": 1.8, "r²SCAN": 1.83, "rev-vdW-DF2": 1.72, "PBE0-D3(BJ)": 1.84, "note": "It's over 3 bonds. A doubt at one of them: The path's stretches weren't all joined by saddles' own descents, so it may have a further hump."}, "a typical energy of reaction": {"r²SCAN+rVV10": 0.24, "r²SCAN": 0.44, "rev-vdW-DF2": 0.34, "PBE0-D3(BJ)": 0.33, "note": "It's over 3 bonds."}}, "methods_agree_on": {"the sign of the lowest energy of reaction": true, "the sign of a typical energy of reaction": true, "the order of the bonds' tops": true, "the order of their energies of reaction": true}, "bonds": [{"cell": 1, "atoms_M_and_X": [4, 49], "chosen_for": "being typical", "outcome": "The path has one saddle. The barrier counts from another minimum of the molecule's, which lies 0.05 eV under the path's start.", "over_the_free_gas_and_the_bare_film_eV": {"before the top": {"r²SCAN+rVV10": -0.41, "r²SCAN": -0.23, "rev-vdW-DF2": -0.32, "PBE0-D3(BJ)": -0.3}, "top": {"r²SCAN+rVV10": 1.51, "r²SCAN": 1.72, "rev-vdW-DF2": 1.52, "PBE0-D3(BJ)": 1.65}, "products": {"r²SCAN+rVV10": 0.37, "r²SCAN": 0.54, "rev-vdW-DF2": 0.43, "PBE0-D3(BJ)": 0.45}}, "barrier_eV": {"r²SCAN+rVV10": 1.93, "r²SCAN": 1.95, "rev-vdW-DF2": 1.84, "PBE0-D3(BJ)": 1.95}, "r²SCAN+rVV10": {"zero-point_energies_to_add_eV": {"before the top": 0.09, "top": 0.06, "products": 0.11}, "top's_imaginary_wavenumber_with_the_rest_of_the_film_held_per_cm": 73, "bare_film": {"M's_neighbours_Å": "O 1.60, O 1.61, O 1.62, O 1.62", "X's_neighbours_Å": "Si 1.60, Si 1.62", "angles_at_X_from_M_degrees": [164], "distances_Å": {"M–X": 1.6}, "Bader_charges": {"M": 3.28, "X": -1.64}, "gap_at_Γ_eV": {"r²SCAN+rVV10": 6.2, "PBE0-D3(BJ)": 8.0}}, "before the top": {"distances_Å": {"M–X": 1.6, "M–Y": 3.83, "Y–H": 0.97, "X–H": 3.61}, "Bader_charges": {"M": 3.28, "X": -1.64, "Y": -1.26, "H": 0.64}, "Y's_neighbours_Å": "H 0.97, H 0.97", "gap_at_Γ_eV": {"r²SCAN+rVV10": 5.9, "PBE0-D3(BJ)": 7.9}}, "top": {"distances_Å": {"M–X": 1.86, "M–Y": 1.78, "Y–H": 1.53, "X–H": 1.04}, "Bader_charges": {"M": 3.27, "X": -1.54, "Y": -1.38, "H": 0.66}, "gap_at_Γ_eV": {"r²SCAN+rVV10": 5.89, "PBE0-D3(BJ)": 7.79}}, "products": {"distances_Å": {"M–X": 3.42, "M–Y": 1.62, "Y–H": 1.75, "X–H": 0.97}, "Bader_charges": {"M": 3.26, "X": -1.47, "Y": -1.47, "H": 0.65}, "Y's_neighbours_Å": "H 0.98, Si 1.62", "gap_at_Γ_eV": {"r²SCAN+rVV10": 5.91, "PBE0-D3(BJ)": 7.83}}, "atoms_about_M_at_the_top_Å": "Si(M) 0.00 0.00 0.00; O 0.44 1.56 0.05; O 0.10 -0.91 -1.38; O 1.38 -0.64 0.72; O(Y) -1.64 0.57 -0.39; O(X) -0.96 -0.43 1.53; H(H) -1.67 0.19 1.09; H -2.25 -0.11 -0.71; Si -1.62 -1.30 2.80; O -3.08 -1.92 -0.29; H -2.81 2.79 -0.18; O -2.68 1.61 2.50; O -0.72 -2.58 3.09; O -3.09 -1.76 2.32; O -4.24 0.12 0.93; O -1.71 -0.27 4.04; Si -4.02 -1.49 1.00; Si -4.01 1.62 1.56", "rates": {"25 °C": {"log10_prefactor_per_s": 12.3, "log10_rate_once_there_per_s": -20.3, "log10_rate_at_1_bar_per_s": -21.7, "its_range_over_the_methods": [-25.1, -21.7], "free_energy_of_reaction_eV": 0.94}, "400 °C": {"log10_prefactor_per_s": 11.8, "log10_rate_once_there_per_s": -2.7, "log10_rate_at_1_bar_per_s": -7.2, "its_range_over_the_methods": [-8.7, -7.2], "free_energy_of_reaction_eV": 1.56}, "900 °C": {"log10_prefactor_per_s": 11.6, "log10_rate_once_there_per_s": 3.3, "log10_rate_at_1_bar_per_s": -2.1, "its_range_over_the_methods": [-2.9, -2.1], "free_energy_of_reaction_eV": 2.35}}}, "doubts": ["Some of these results are doubtful; see the notes after them."], "notes_on_the_results": {"doubts": ["The path's stretches weren't all joined by saddles' own descents, so it may have a further hump."]}}, {"cell": 1, "atoms_M_and_X": [22, 90], "chosen_for": "a low top", "outcome": "The path has one saddle. The barrier counts from another minimum of the molecule's, which lies 0.04 eV under the path's start.", "over_the_free_gas_and_the_bare_film_eV": {"before the top": {"r²SCAN+rVV10": -0.49, "r²SCAN": -0.35, "rev-vdW-DF2": -0.45, "PBE0-D3(BJ)": -0.47}, "top": {"r²SCAN+rVV10": 0.59, "r²SCAN": 0.75, "rev-vdW-DF2": 0.67, "PBE0-D3(BJ)": 0.66}, "products": {"r²SCAN+rVV10": -0.35, "r²SCAN": -0.18, "rev-vdW-DF2": -0.14, "PBE0-D3(BJ)": -0.33}}, "barrier_eV": {"r²SCAN+rVV10": 1.08, "r²SCAN": 1.1, "rev-vdW-DF2": 1.13, "PBE0-D3(BJ)": 1.13}, "r²SCAN+rVV10": {"zero-point_energies_to_add_eV": {"before the top": 0.08, "top": 0.0, "products": 0.11}, "top's_imaginary_wavenumber_with_the_rest_of_the_film_held_per_cm": 792, "bare_film": {"M's_neighbours_Å": "O 1.63, O 1.64, O 1.64, C 1.85", "X's_neighbours_Å": "Si 1.64, Si 1.65", "angles_at_X_from_M_degrees": [124], "distances_Å": {"M–X": 1.64}, "Bader_charges": {"M": 3.15, "X": -1.63}, "gap_at_Γ_eV": {"r²SCAN+rVV10": 6.2, "PBE0-D3(BJ)": 8.0}}, "before the top": {"distances_Å": {"M–X": 1.64, "M–Y": 3.8, "Y–H": 0.97, "X–H": 3.11}, "Bader_charges": {"M": 3.14, "X": -1.63, "Y": -1.27, "H": 0.63}, "Y's_neighbours_Å": "H 0.97, H 0.97", "gap_at_Γ_eV": {"r²SCAN+rVV10": 5.55, "PBE0-D3(BJ)": 7.6}}, "top": {"distances_Å": {"M–X": 1.95, "M–Y": 1.79, "Y–H": 1.16, "X–H": 1.26}, "Bader_charges": {"M": 3.14, "X": -1.56, "Y": -1.38, "H": 0.66}, "gap_at_Γ_eV": {"r²SCAN+rVV10": 5.92, "PBE0-D3(BJ)": 7.7}}, "products": {"distances_Å": {"M–X": 3.3, "M–Y": 1.64, "Y–H": 1.75, "X–H": 0.98}, "Bader_charges": {"M": 3.14, "X": -1.48, "Y": -1.48, "H": 0.66}, "Y's_neighbours_Å": "H 0.97, Si 1.64", "gap_at_Γ_eV": {"r²SCAN+rVV10": 5.96, "PBE0-D3(BJ)": 7.83}}, "atoms_about_M_at_the_top_Å": "Si(M) 0.00 0.00 0.00; O 1.52 0.49 -0.44; O -0.55 1.43 0.69; O(Y) -0.14 -0.78 1.60; C -1.23 -0.17 -1.39; O(X) 0.47 -1.89 -0.16; H(H) 0.31 -1.70 1.07; H 0.26 -0.37 2.39; H -1.21 0.74 -2.00; H -2.24 -0.26 -0.99; H -1.03 -1.03 -2.04; Si 1.68 -2.50 -1.06; O 2.92 -0.61 1.91; H -3.06 -1.33 1.33; O 3.09 -1.97 -0.40; C 1.50 -2.03 -2.82; O 1.64 -4.13 -0.88", "rates": {"25 °C": {"log10_prefactor_per_s": 12.9, "log10_rate_once_there_per_s": -5.3, "log10_rate_at_1_bar_per_s": -5.4, "its_range_over_the_methods": [-7.6, -5.4], "free_energy_of_reaction_eV": 0.2}, "400 °C": {"log10_prefactor_per_s": 11.9, "log10_rate_once_there_per_s": 3.9, "log10_rate_at_1_bar_per_s": 0.5, "its_range_over_the_methods": [-0.7, 0.5], "free_energy_of_reaction_eV": 0.81}, "900 °C": {"log10_prefactor_per_s": 11.6, "log10_rate_once_there_per_s": 7.0, "log10_rate_at_1_bar_per_s": 2.5, "its_range_over_the_methods": [1.8, 2.5], "free_energy_of_reaction_eV": 1.58}}}}, {"cell": 1, "atoms_M_and_X": [30, 77], "chosen_for": "low products", "outcome": "The path has one saddle.", "over_the_free_gas_and_the_bare_film_eV": {"before the top": {"r²SCAN+rVV10": -0.01, "r²SCAN": 0.18, "rev-vdW-DF2": 0.1, "PBE0-D3(BJ)": 0.1}, "top": {"r²SCAN+rVV10": 0.98, "r²SCAN": 1.14, "rev-vdW-DF2": 0.94, "PBE0-D3(BJ)": 1.09}, "products": {"r²SCAN+rVV10": -0.76, "r²SCAN": -0.64, "rev-vdW-DF2": -0.74, "PBE0-D3(BJ)": -0.72}}, "barrier_eV": {"r²SCAN+rVV10": 0.99, "r²SCAN": 0.96, "rev-vdW-DF2": 0.84, "PBE0-D3(BJ)": 1.0}, "r²SCAN+rVV10": {"zero-point_energies_to_add_eV": {"before the top": 0.12, "top": -0.01, "products": 0.1}, "top's_imaginary_wavenumber_with_the_rest_of_the_film_held_per_cm": 773, "bare_film": {"M's_neighbours_Å": "O 1.63, O 1.63, O 1.63, C 1.83", "X's_neighbours_Å": "Si 1.63, Si 1.63", "angles_at_X_from_M_degrees": [151], "distances_Å": {"M–X": 1.63}, "Bader_charges": {"M": 3.15, "X": -1.65}, "gap_at_Γ_eV": {"r²SCAN+rVV10": 6.2, "PBE0-D3(BJ)": 8.0}}, "before the top": {"distances_Å": {"M–X": 1.64, "M–Y": 2.47, "Y–H": 0.97, "X–H": 2.52}, "Bader_charges": {"M": 3.14, "X": -1.66, "Y": -1.28, "H": 0.63}, "Y's_neighbours_Å": "H 0.97, H 0.97", "gap_at_Γ_eV": {"r²SCAN+rVV10": 5.71, "PBE0-D3(BJ)": 7.61}}, "top": {"distances_Å": {"M–X": 2.0, "M–Y": 1.8, "Y–H": 1.21, "X–H": 1.2}, "Bader_charges": {"M": 3.14, "X": -1.55, "Y": -1.41, "H": 0.65}, "gap_at_Γ_eV": {"r²SCAN+rVV10": 5.61, "PBE0-D3(BJ)": 7.38}}, "products": {"distances_Å": {"M–X": 3.87, "M–Y": 1.64, "Y–H": 1.77, "X–H": 0.98}, "Bader_charges": {"M": 3.14, "X": -1.49, "Y": -1.47, "H": 0.67}, "Y's_neighbours_Å": "H 0.97, Si 1.64", "gap_at_Γ_eV": {"r²SCAN+rVV10": 6.03, "PBE0-D3(BJ)": 7.93}}, "atoms_about_M_at_the_top_Å": "Si(M) 0.00 0.00 0.00; O 1.06 -0.37 -1.20; O 0.96 0.22 1.33; O(Y) -1.38 0.54 -1.02; C -0.83 -1.58 0.56; O(X) -0.01 2.00 -0.15; H(H) -0.98 1.65 -0.76; H -0.05 -2.36 0.56; H -2.29 0.23 -0.88; H -1.21 -1.53 1.58; H -1.63 -1.92 -0.10; Si 0.20 3.44 0.61; O 1.52 3.46 1.53; O -1.09 3.68 1.62; O -3.10 2.81 0.15; O -4.05 -0.38 -1.46; O -2.60 3.19 -2.37; C 0.36 4.78 -0.64", "rates": {"25 °C": {"log10_prefactor_per_s": 14.6, "log10_rate_once_there_per_s": -2.1, "log10_rate_at_1_bar_per_s": -11.3, "its_range_over_the_methods": [-14.2, -10.7], "free_energy_of_reaction_eV": -0.22}, "400 °C": {"log10_prefactor_per_s": 13.5, "log10_rate_once_there_per_s": 6.0, "log10_rate_at_1_bar_per_s": -2.4, "its_range_over_the_methods": [-3.7, -2.2], "free_energy_of_reaction_eV": 0.38}, "900 °C": {"log10_prefactor_per_s": 13.1, "log10_rate_once_there_per_s": 8.8, "log10_rate_at_1_bar_per_s": 0.8, "its_range_over_the_methods": [0.1, 0.9], "free_energy_of_reaction_eV": 1.14}}}}, {"cell": 2, "atoms_M_and_X": [2, 86], "chosen_for": "being typical", "outcome": "The path has one saddle. The barrier counts from another minimum of the molecule's, which lies 0.52 eV under the path's start.", "over_the_free_gas_and_the_bare_film_eV": {"before the top": {"r²SCAN+rVV10": -0.37, "r²SCAN": -0.21, "rev-vdW-DF2": -0.26, "PBE0-D3(BJ)": -0.28}, "top": {"r²SCAN+rVV10": 1.18, "r²SCAN": 1.37, "rev-vdW-DF2": 1.19, "PBE0-D3(BJ)": 1.32}, "products": {"r²SCAN+rVV10": 0.25, "r²SCAN": 0.45, "rev-vdW-DF2": 0.38, "PBE0-D3(BJ)": 0.34}}, "barrier_eV": {"r²SCAN+rVV10": 1.55, "r²SCAN": 1.58, "rev-vdW-DF2": 1.44, "PBE0-D3(BJ)": 1.6}, "r²SCAN+rVV10": {"zero-point_energies_to_add_eV": {"before the top": 0.08, "top": 0.01, "products": 0.12}, "top's_imaginary_wavenumber_with_the_rest_of_the_film_held_per_cm": 759, "bare_film": {"M's_neighbours_Å": "O 1.60, O 1.62, O 1.62, O 1.62", "X's_neighbours_Å": "Si 1.60, Si 1.63", "angles_at_X_from_M_degrees": [145], "distances_Å": {"M–X": 1.6}, "Bader_charges": {"M": 3.27, "X": -1.63}, "gap_at_Γ_eV": {"r²SCAN+rVV10": 6.16, "PBE0-D3(BJ)": 7.95}}, "before the top": {"distances_Å": {"M–X": 1.6, "M–Y": 4.93, "Y–H": 0.97, "X–H": 3.99}, "Bader_charges": {"M": 3.27, "X": -1.63, "Y": -1.25, "H": 0.63}, "Y's_neighbours_Å": "H 0.97, H 0.97", "gap_at_Γ_eV": {"r²SCAN+rVV10": 5.68, "PBE0-D3(BJ)": 7.7}}, "top": {"distances_Å": {"M–X": 1.91, "M–Y": 1.75, "Y–H": 1.25, "X–H": 1.17}, "Bader_charges": {"M": 3.27, "X": -1.53, "Y": -1.42, "H": 0.64}, "gap_at_Γ_eV": {"r²SCAN+rVV10": 5.85, "PBE0-D3(BJ)": 7.73}}, "products": {"distances_Å": {"M–X": 3.48, "M–Y": 1.61, "Y–H": 1.76, "X–H": 0.97}, "Bader_charges": {"M": 3.26, "X": -1.48, "Y": -1.46, "H": 0.66}, "Y's_neighbours_Å": "H 0.97, Si 1.61", "gap_at_Γ_eV": {"r²SCAN+rVV10": 5.86, "PBE0-D3(BJ)": 7.72}}, "atoms_about_M_at_the_top_Å": "Si(M) 0.00 0.00 0.00; O -0.52 -1.55 -0.12; O 0.48 0.44 -1.53; O 1.54 -0.01 0.66; O(Y) -0.70 0.43 1.54; O(X) -1.61 0.98 -0.34; H(H) -1.65 0.75 0.80; H -0.57 -0.15 2.32; Si -1.96 2.60 -0.46; O -0.90 3.34 -1.42; O -1.80 3.16 1.07; O -0.17 -0.89 3.75; C -3.69 2.79 -1.05", "rates": {"25 °C": {"log10_prefactor_per_s": 12.8, "log10_rate_once_there_per_s": -13.4, "log10_rate_at_1_bar_per_s": -15.1, "its_range_over_the_methods": [-18.5, -15.1], "free_energy_of_reaction_eV": 0.81}, "400 °C": {"log10_prefactor_per_s": 11.8, "log10_rate_once_there_per_s": 0.2, "log10_rate_at_1_bar_per_s": -4.3, "its_range_over_the_methods": [-5.8, -4.3], "free_energy_of_reaction_eV": 1.43}, "900 °C": {"log10_prefactor_per_s": 11.4, "log10_rate_once_there_per_s": 4.8, "log10_rate_at_1_bar_per_s": -0.4, "its_range_over_the_methods": [-1.3, -0.4], "free_energy_of_reaction_eV": 2.22}}}}, {"cell": 2, "atoms_M_and_X": [24, 41], "chosen_for": "being typical", "outcome": "The path has one saddle. The products' lowest form is 0.17 eV under the path's own end.", "over_the_free_gas_and_the_bare_film_eV": {"before the top": {"r²SCAN+rVV10": -0.48, "r²SCAN": -0.34, "rev-vdW-DF2": -0.42, "PBE0-D3(BJ)": -0.43}, "top": {"r²SCAN+rVV10": 1.44, "r²SCAN": 1.62, "rev-vdW-DF2": 1.46, "PBE0-D3(BJ)": 1.54}, "products": {"r²SCAN+rVV10": 0.1, "r²SCAN": 0.31, "rev-vdW-DF2": 0.23, "PBE0-D3(BJ)": 0.2}}, "barrier_eV": {"r²SCAN+rVV10": 1.92, "r²SCAN": 1.95, "rev-vdW-DF2": 1.88, "PBE0-D3(BJ)": 1.97}, "r²SCAN+rVV10": {"zero-point_energies_to_add_eV": {"before the top": 0.08, "top": 0.03, "products": 0.1}, "top's_imaginary_wavenumber_with_the_rest_of_the_film_held_per_cm": 245, "bare_film": {"M's_neighbours_Å": "O 1.60, O 1.60, O 1.62, O 1.63", "X's_neighbours_Å": "Si 1.62, Si 1.62", "angles_at_X_from_M_degrees": [132], "distances_Å": {"M–X": 1.62}, "Bader_charges": {"M": 3.27, "X": -1.63}, "gap_at_Γ_eV": {"r²SCAN+rVV10": 6.16, "PBE0-D3(BJ)": 7.95}}, "before the top": {"distances_Å": {"M–X": 1.62, "M–Y": 4.03, "Y–H": 0.97, "X–H": 2.48}, "Bader_charges": {"M": 3.27, "X": -1.63, "Y": -1.26, "H": 0.62}, "Y's_neighbours_Å": "H 0.97, H 0.97", "gap_at_Γ_eV": {"r²SCAN+rVV10": 5.71, "PBE0-D3(BJ)": 7.73}}, "top": {"distances_Å": {"M–X": 1.86, "M–Y": 1.82, "Y–H": 1.47, "X–H": 1.05}, "Bader_charges": {"M": 3.27, "X": -1.53, "Y": -1.37, "H": 0.67}, "gap_at_Γ_eV": {"r²SCAN+rVV10": 5.89, "PBE0-D3(BJ)": 7.8}}, "products": {"distances_Å": {"M–X": 3.42, "M–Y": 1.6, "Y–H": 3.23, "X–H": 0.97}, "Bader_charges": {"M": 3.26, "X": -1.5, "Y": -1.49, "H": 0.69}, "Y's_neighbours_Å": "H 0.98, Si 1.60", "gap_at_Γ_eV": {"r²SCAN+rVV10": 6.02, "PBE0-D3(BJ)": 7.97}}, "atoms_about_M_at_the_top_Å": "Si(M) 0.00 0.00 0.00; O 0.10 0.47 -1.55; O 1.26 0.40 0.95; O 0.40 -1.63 -0.20; O(Y) -0.91 1.50 0.48; O(X) -1.64 -0.61 0.63; H(H) -1.84 0.41 0.81; H -1.10 2.07 -0.28; Si 1.46 1.03 2.41; Si -2.81 -1.28 -0.38; O -2.69 -0.50 -1.79; O 0.04 1.16 3.19; O -2.56 -2.85 -0.63; O -4.16 -0.88 0.34; H -0.73 4.15 0.88", "rates": {"25 °C": {"log10_prefactor_per_s": 12.4, "log10_rate_once_there_per_s": -20.0, "log10_rate_at_1_bar_per_s": -20.2, "its_range_over_the_methods": [-22.8, -20.2], "free_energy_of_reaction_eV": 0.65}, "400 °C": {"log10_prefactor_per_s": 11.8, "log10_rate_once_there_per_s": -2.6, "log10_rate_at_1_bar_per_s": -6.1, "its_range_over_the_methods": [-7.5, -6.1], "free_energy_of_reaction_eV": 1.26}, "900 °C": {"log10_prefactor_per_s": 11.5, "log10_rate_once_there_per_s": 3.3, "log10_rate_at_1_bar_per_s": -1.3, "its_range_over_the_methods": [-2.1, -1.3], "free_energy_of_reaction_eV": 2.02}}}}, {"cell": 3, "atoms_M_and_X": [14, 84], "chosen_for": "a low top", "outcome": "The path has one saddle. The barrier counts from another minimum of the molecule's, which lies 0.36 eV under the path's start. The products' lowest form is 0.17 eV under the path's own end.", "over_the_free_gas_and_the_bare_film_eV": {"before the top": {"r²SCAN+rVV10": -0.42, "r²SCAN": -0.28, "rev-vdW-DF2": -0.38, "PBE0-D3(BJ)": -0.38}, "top": {"r²SCAN+rVV10": 0.51, "r²SCAN": 0.69, "rev-vdW-DF2": 0.56, "PBE0-D3(BJ)": 0.59}, "products": {"r²SCAN+rVV10": -0.31, "r²SCAN": -0.15, "rev-vdW-DF2": -0.18, "PBE0-D3(BJ)": -0.25}}, "barrier_eV": {"r²SCAN+rVV10": 0.93, "r²SCAN": 0.97, "rev-vdW-DF2": 0.94, "PBE0-D3(BJ)": 0.97}, "r²SCAN+rVV10": {"zero-point_energies_to_add_eV": {"before the top": 0.06, "top": -0.01, "products": 0.1}, "top's_imaginary_wavenumber_with_the_rest_of_the_film_held_per_cm": 923, "bare_film": {"M's_neighbours_Å": "O 1.62, O 1.62, O 1.63, O 1.63", "X's_neighbours_Å": "Si 1.62, Si 1.65", "angles_at_X_from_M_degrees": [122], "distances_Å": {"M–X": 1.62}, "Bader_charges": {"M": 3.26, "X": -1.63}, "gap_at_Γ_eV": {"r²SCAN+rVV10": 6.27, "PBE0-D3(BJ)": 8.08}}, "before the top": {"distances_Å": {"M–X": 1.62, "M–Y": 5.65, "Y–H": 0.97, "X–H": 4.43}, "Bader_charges": {"M": 3.26, "X": -1.63, "Y": -1.24, "H": 0.61}, "Y's_neighbours_Å": "H 0.97, H 0.97", "gap_at_Γ_eV": {"r²SCAN+rVV10": 5.99, "PBE0-D3(BJ)": 7.96}}, "top": {"distances_Å": {"M–X": 1.86, "M–Y": 1.79, "Y–H": 1.17, "X–H": 1.25}, "Bader_charges": {"M": 3.26, "X": -1.56, "Y": -1.38, "H": 0.66}, "gap_at_Γ_eV": {"r²SCAN+rVV10": 6.16, "PBE0-D3(BJ)": 8.01}}, "products": {"distances_Å": {"M–X": 3.26, "M–Y": 1.6, "Y–H": 3.17, "X–H": 0.97}, "Bader_charges": {"M": 3.25, "X": -1.46, "Y": -1.5, "H": 0.65}, "Y's_neighbours_Å": "H 0.98, Si 1.60", "gap_at_Γ_eV": {"r²SCAN+rVV10": 6.28, "PBE0-D3(BJ)": 8.06}}, "atoms_about_M_at_the_top_Å": "Si(M) 0.00 0.00 0.00; O -0.33 1.48 0.64; O -0.80 -1.20 0.79; O -0.98 0.13 -1.37; O(Y) 1.35 -0.50 -1.06; O(X) 1.52 -0.16 1.06; H(H) 1.92 -0.61 -0.04; H 1.18 -1.18 -1.72; Si -1.33 -2.64 0.29; Si -1.59 2.06 1.46; Si 1.71 -0.48 2.65; O 0.32 -0.14 3.39; H 2.92 1.80 -0.09; H 1.34 -2.85 2.36; C 2.10 -2.26 2.89; O 2.88 0.49 3.22", "rates": {"25 °C": {"log10_prefactor_per_s": 12.5, "log10_rate_once_there_per_s": -3.3, "log10_rate_at_1_bar_per_s": -3.6, "its_range_over_the_methods": [-6.2, -3.6], "free_energy_of_reaction_eV": 0.23}, "400 °C": {"log10_prefactor_per_s": 11.5, "log10_rate_once_there_per_s": 4.5, "log10_rate_at_1_bar_per_s": 1.3, "its_range_over_the_methods": [0.0, 1.3], "free_energy_of_reaction_eV": 0.83}, "900 °C": {"log10_prefactor_per_s": 11.2, "log10_rate_once_there_per_s": 7.2, "log10_rate_at_1_bar_per_s": 3.1, "its_range_over_the_methods": [2.3, 3.1], "free_energy_of_reaction_eV": 1.57}}}}], "run_times": ["r²SCAN+rVV10 relaxation of the film alone, in VASP, 3 runs (125 atoms): 247 to 296 s each on 16 vCPUs (AMD EPYC, Intel Xeon).", "a search for the reaction's paths with the learned potential PET-MAD and D3(BJ), 3 runs (128 atoms): 5,104 to 6,417 s each on 8 vCPUs (AMD EPYC).", "r²SCAN+rVV10 search for the saddle and its two sides, in VASP, with the learned potential PET-MAD choosing the steps, 6 runs (128 atoms): 1,665 to 4,653 s each on 16 vCPUs (AMD EPYC, Intel Xeon).", "r²SCAN+rVV10 relaxation of the products, in VASP, with the learned potential PET-MAD choosing the steps, 6 runs (128 atoms): 201 to 417 s each on 16 vCPUs (AMD EPYC).", "single points in r²SCAN+rVV10, then rev-vdW-DF2, then r²SCAN, then PBE0-D3(BJ), in VASP, 22 runs (3 to 128 atoms): 158 to 1,884 s each on 16 vCPUs (AMD EPYC, Intel Xeon).", "r²SCAN+rVV10 vibrations of the reacting atoms, by finite differences, in VASP, 24 runs (125 to 128 atoms): 652 to 3,244 s each on 16 vCPUs (AMD EPYC, Intel Xeon).", "r²SCAN+rVV10 single points with no spin, opposed spins and as a triplet, in VASP, 12 runs (128 atoms): 512 to 2,028 s each on 16 vCPUs (AMD EPYC, Intel Xeon).", "r²SCAN+rVV10 relaxation of the film once the gas is taken out, in VASP, with the learned potential PET-MAD choosing the steps, 6 runs (125 atoms): 229 to 578 s each on 16 vCPUs (AMD EPYC, Intel Xeon).", "r²SCAN+rVV10 relaxation and vibrations of the free gas, in VASP (3 atoms): 507 s on 16 vCPUs (Intel Xeon)."]}